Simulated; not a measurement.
{"material": "amorphous As₃₇Ga₂₃S₄₀", "nominal_atomic_percent": {"As": 37.0, "Ga": 23.0, "S": 40.0}, "how_its_cells_were_made": "A learned potential (a NEP) cooled 6 melts of about 100 atoms (starting temperature 1200 K) at 0.7 K/ps, under 0.3 GPa, and another, PET-MAD, annealed them. VASP, in r²SCAN+rVV10 without spin, then relaxed each glass's atoms and volume at 0 K. The melts were cooled under a load, which was chosen to bring six trial glasses near their measured densities. So fast a quench leaves more disorder than a real glass has, and the composition may really crystallise or unmix.", "cell": "Number 5 of 6. One cell's values scatter about the glass's.", "atoms_in_the_cell": {"As": 37, "Ga": 23, "S": 40}, "structure": {"method": "A learned potential's quench, last relaxed in r²SCAN+rVV10 by our DFT code.", "cubic_cell_side_angstrom": 13.379, "positions_angstrom": {"As": [[7.33, 4.42, 3.02], [1.88, 10.81, 4.91], [1.05, 12.99, 7.8], [2.41, 3.28, 0.87], [5.58, 1.4, 2.42], [2.14, 7.28, 3.33], [5.71, 4.01, 11.43], [3.4, 0.97, 1.35], [6.34, 3.88, 9.0], [12.67, 3.79, 4.01], [11.84, 3.87, 1.72], [5.1, 4.87, 2.09], [4.43, 8.79, 5.23], [6.14, 12.31, 2.79], [10.42, 5.9, 1.87], [6.51, 10.88, 11.57], [1.66, 3.23, 3.22], [0.25, 13.09, 10.2], [4.08, 8.72, 2.75], [10.25, 5.99, 5.43], [10.1, 2.12, 2.01], [4.29, 5.24, 8.58], [12.62, 6.19, 4.57], [2.33, 10.55, 2.53], [2.02, 8.38, 5.54], [2.7, 2.52, 9.89], [0.64, 8.77, 2.11], [3.89, 4.11, 4.18], [3.35, 4.67, 10.92], [4.65, 1.71, 4.66], [2.15, 0.64, 11.44], [1.68, 0.71, 3.2], [5.21, 6.41, 5.52], [8.42, 4.91, 0.82], [6.32, 6.66, 3.31], [0.67, 1.89, 13.04], [13.28, 6.11, 6.97]], "Ga": [[11.64, 1.49, 6.81], [5.16, 12.21, 8.96], [7.14, 11.15, 6.17], [10.06, 1.49, 13.03], [12.5, 1.82, 9.97], [4.53, 8.11, 11.65], [11.41, 6.78, 13.15], [1.42, 7.91, 13.31], [8.2, 7.52, 11.84], [9.67, 10.56, 13.36], [11.38, 0.05, 1.95], [10.71, 7.07, 9.29], [5.75, 1.69, 8.13], [12.44, 9.61, 11.27], [9.82, 8.35, 6.14], [12.56, 9.83, 8.35], [9.24, 10.97, 3.43], [7.02, 0.86, 11.52], [8.44, 0.75, 5.39], [2.43, 10.2, 10.2], [12.84, 11.18, 5.14], [6.95, 8.19, 8.44], [0.95, 3.93, 7.38]], "S": [[7.15, 12.5, 12.97], [10.23, 2.08, 5.17], [11.48, 11.51, 3.28], [8.83, 12.46, 6.79], [10.82, 12.59, 13.2], [0.11, 6.16, 12.69], [9.98, 6.18, 11.27], [1.15, 10.04, 12.09], [11.5, 9.11, 13.27], [10.69, 2.01, 8.75], [6.6, 2.18, 5.82], [5.46, 9.63, 13.04], [1.37, 10.56, 8.16], [12.8, 7.89, 9.67], [9.29, 8.63, 8.38], [0.47, 1.95, 6.41], [3.49, 6.98, 13.29], [12.0, 9.25, 6.18], [12.28, 12.56, 6.96], [3.43, 8.3, 9.72], [3.82, 11.92, 10.74], [5.43, 12.02, 4.9], [8.71, 2.32, 11.51], [11.4, 10.99, 9.86], [8.51, 9.84, 1.69], [5.91, 10.2, 7.88], [0.3, 0.24, 1.42], [3.22, 3.81, 7.19], [0.66, 3.59, 9.67], [5.1, 1.92, 12.05], [8.65, 9.77, 11.45], [8.26, 13.08, 3.23], [6.45, 7.16, 10.41], [4.11, 0.23, 7.57], [7.13, 6.78, 6.69], [8.24, 9.5, 4.91], [12.1, 2.63, 12.17], [7.42, 6.89, 0.45], [7.04, 0.09, 9.35], [11.08, 5.43, 7.6]]}}, "density": {"method": "The volume that VASP's r²SCAN+rVV10 gave after the learned potential's quench.", "known_error": "It was about 4% under the measured density in 32 chalcogenide glasses and films.", "g_per_cm3": 3.92}, "thermal_conductivity": {"method": "Calculated by the harmonic theory of Allen and Feldman, in r²SCAN+rVV10 without spin, by our plane-wave PAW DFT code. That relaxed the cell's atoms again at its volume, to 0.003 eV/Å, and found its force constants by perturbation theory, at 420 eV and Γ. They were interpolated to 4×4×4 wavevectors, with the long-ranged forces of the Born charges. A mode's diffusivity sums its couplings to the others by the heat flux, and we gave that sum's delta function a Gaussian's standard deviation of 0.62 meV, which is four spacings of the lower half of the modes. The modes have Bose–Einstein statistics, and the structure is frozen at every temperature. Anharmonicity, the long free paths of sound waves, any electrons' heat and a film's interfaces are left out.", "known_error": "It usually reads low, and it failed its check on changes. For about 35 chalcogenide glasses and films at room temperature, it gave a median of about 0.75 of the measured value, and 0.6 to 1.15 for eight in ten. Most bulk selenides read about 0.7, as did Ge₂Sb₂Te₅, the best-measured film, while one laboratory's films and two Te-rich glasses mostly read high. It followed the changes among bulk Ge–Ga–Se glasses, but among like tellurides it did worse than assuming none. Other temperatures are unchecked, and many such glasses soften or crystallise below 600 K.", "at_300_k_w_per_m_k": 0.223, "along_x_y_and_z_at_300_k_w_per_m_k": [0.236, 0.185, 0.248], "by_temperature_w_per_m_k": {"100 K": 0.184, "150 K": 0.204, "200 K": 0.214, "250 K": 0.22, "300 K": 0.223, "400 K": 0.227, "500 K": 0.228, "600 K": 0.229}}, "dielectric_response": {"method": "Perturbation theory in r²SCAN+rVV10 by our DFT code, on one shifted k-point, with the ions' part from the harmonic modes at Γ. One soft mode can dominate that part in a cell.", "known_error": "These weren't checked against measurements, and defect levels in a quenched cell's gap can inflate them. In 99 chalcogenide cells the electronic constant was a median 6% above that of a method in VASP, and the static one 9%. In this cell, the program warned that the k-points may be too few for this response.", "electronic_dielectric_constant": 8.91, "static_dielectric_constant": 14.6, "mean_born_charges_e": {"As": 0.48, "Ga": 2.71, "S": -2.0}}, "run_times": ["r²SCAN+rVV10 relaxation, perturbation theory with a field and Allen–Feldman sums in our DFT code (100 atoms): 844 s on 16 vCPUs (AMD EPYC)."]}